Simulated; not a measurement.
{"formula": "Mg8B5N10I", "space_group": "Imma", "property": "point defect", "of": {"defect": "N on B's site", "site": ["B", "8h", 0, 0.0443, 0.6481]}, "method": {"name": "HSE06 supercell at one k-point, with the atoms held where r²SCAN left them after a search in PBEsol, and corrected for its size", "program": "VASP 6.6.1, with our DFT code for the band gap and the permittivities, and pydefect 0.10.1 for the correction"}, "notes": ["Charges from +2 to 0 were calculated, in a supercell of 96 atoms whose images lie 9.9 Å apart. There, at one mean-value k-point, away from Γ, VASP relaxed twelve defect structures with PBEsol, and then, with r²SCAN, the best at each charge that the defect held. A relaxation stops, often at its first step in the second functional, once it is predicted to gain under 4 meV more in the first or 8 meV in the second, and that gain is counted. One that runs out of steps may have up to 50 meV left. The size correction (after Kumagai and Oba) uses a static permittivity of 5.2 to 7.2 by axis. Of three sites it is on the one that is lowest at a charge of +2, by 0.26 and 0.89 eV in PBEsol. Its other charges were started only there, and on another site its levels may differ.", "VASP then ran HSE06 on three of the defect's structures and on the perfect cell, with the atoms held. Those are the states that were stable in r²SCAN or might become so, and the hybrid hasn't tested any other charge. The valence-band top is the perfect cell's highest level, moved by r²SCAN's step from its k-point to the true top, and the gap of 3.9 eV is HSE06's by our DFT code. These values leave out spin–orbit coupling, which hardly changes the ground state's gap.", "Only the nearest neighbours are listed, so longer bonds may be left out.", "The remaining notes are on the crystal's structure and ground state.", "The gap in r²SCAN is typically 20 to 30% too narrow, by our tests."], "caution": "Some of these results are doubtful; see the notes after them.", "structure": {"cell": {"a": 9.347, "b": 13.526, "c": 11.18}, "sites": [["Mg", "8f", 0.2487, 0, 0], ["Mg", "8g", 0.25, 0.0657, 0.25], ["Mg", "8g", 0.25, 0.6452, 0.25], ["Mg", "8i", 0.2039, 0.25, 0.0252], ["B", "4e", 0, 0.25, 0.8463], ["B", "8h", 0, 0.0443, 0.6481], ["B", "8h", 0, 0.1138, 0.0994], ["N", "8i", 0.1425, 0.25, 0.8492], ["N", "16j", 0.1424, 0.0432, 0.65], ["N", "16j", 0.1431, 0.1152, 0.0972], ["I", "4e", 0, 0.25, 0.4031]], "relaxed_in": "r²SCAN", "starting_structure": "a measured one from the Crystallography Open Database"}, "values": {"host_band_gap_eV": 3.93, "stable_charges": [2, 1, 0], "further_charges_may_be_stable": true, "transition_levels": [{"charges": "+2/+1", "above_valence_band_eV": 1.75, "below_conduction_band_eV": 2.19}, {"charges": "+1/0", "above_valence_band_eV": 2.0, "below_conduction_band_eV": 1.94}]}, "ground_state": {"method": "r²SCAN", "program": "our DFT code", "energy_above_hull_meV_per_atom": 13, "magnetic_order": "none"}, "notes_on_the_results": {"notes": ["As the Fermi level rises through the gap, the defect's charge goes from +2 to +1, then 0. (+2/+1) lies 1.75 eV above the valence-band top and 2.19 eV below the conduction-band bottom. (+1/0) lies 2.00 eV above the valence-band top and 1.94 eV below the conduction-band bottom. No negative state was found to be stable in the gap.", "Counting from the valence-band top, the study from r²SCAN's energies, in the same gap, has (+2/+1) at 1.69 eV; (+1/0) at 2.02 eV.", "At a charge of +2, it has 2 N at 1.18 Å, where B had 2 N at 1.33 Å. At a charge of +1, with one unpaired electron and 91% of the atoms' spin on three N, it has 2 N at 1.25 Å, where B had 2 N at 1.33 Å, and lies 0.4 Å off the site. At a charge of 0, it has 2 N at 1.31 Å, where B had 2 N at 1.33 Å, and lies 0.6 Å off the site.", "At a charge of +2, HSE06 leaves a force of 0.8 eV/Å, net of any in the perfect cell, on an atom, so that state might gain up to some tenths of an eV by relaxing.", "No run was made at a negative charge, since the search stops where PBEsol shows no level of the defect's own for more electrons, so such a state isn't ruled out.", "HSE06 often makes so wide a gap too narrow, by a few tenths of an eV or, in the widest, by over 2 eV, so levels may lie further from one edge or both than is given, and one just inside the true gap may be missed."], "on_the_method": {"known_error": "This sort of defect wasn't checked systematically, but donors' levels deeper than 0.1 eV were 0.3 eV from measured ones on average, and anion vacancies' 0.5 eV."}}, "run_times": {"this_property": ["Our DFT code, HSE06 single point (48 atoms, 2×2×2 k-mesh): 2.1 min on 16 vCPUs (Intel Xeon).", "Our DFT code, r²SCAN single point with band energies (48 atoms, 3×3×3 k-mesh, bands at 4 k-points): 8 s on 16 vCPUs (AMD EPYC).", "Our DFT code, r²SCAN DFPT Γ-point phonons, permittivity and Born charges with their ground state (48 atoms, 16 k-points, further k-points of its own for the field's response): 1.8 min on 16 vCPUs (AMD EPYC).", "pydefect, finite-size charge corrections, 12 runs: 3 s each on 4 vCPUs (AMD EPYC), summing to 36 s.", "Its runs, timed or not, include those on the perfect crystal, and the semilocal search for the defect's structures."]}}